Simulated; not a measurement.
{"formula": "Cs4AmO6", "space_group": "R-3c", "property": "magnetic ground state among collinear orders", "method": {"name": "r²SCAN", "program": "dft", "known_error": "On compounds of Ce, Yb and the actinides in our tests, it told rightly whether a magnet has a net moment or is an antiferromagnet in 29 of 41, and gave moments to 30 of 43 that have no magnetic order."}, "notes": ["The moments are spins alone, and a site's is that within a sphere whose radius is about 0.4 of its atom's shortest bond.", "The values with spin–orbit coupling rest on a further run, with no atom moved and the spins started along c. All the others leave it out.", "Nearly all the compounds of Am from which the hull is built are copies of like elements' compounds, so a missing competing phase is likelier than usual.", "A partly filled 5f shell has several states in r²SCAN, and a calculation can end in one that is up to 0.1 eV per atom above the lowest, with another gap and another ranking of the magnetic orders. In our tests against measurement, r²SCAN bound trivalent americium too weakly, by about 0.8 eV for each Am atom, and tetravalent by 0.4. So it can make americium divalent where it really isn't.", "The moments on americium are the spins alone, without the orbital moment. In trivalent americium, the usual kind, the orbital moment cancels the spin, so americium may really have no moment.", "r²SCAN puts the filled 5f levels of americium too high and the empty ones too low, so the real gap may be much wider than r²SCAN's, as it was by 1.5 to 2 eV in our tests of three dioxides.", "With spin–orbit coupling a gap in r²SCAN is usually too narrow, so it needn't be nearer the real one than the gap without."], "caution": "Some of these results are doubtful; see the notes after them.", "structure": {"cell": {"a": 11.207, "c": 14.593}, "sites": [["Cs", "6a", 0, 0, 0.25], ["Cs", "18e", 0.3547, 0, 0.25], ["Am", "6b", 0, 0, 0], ["O", "36f", 0.0106, 0.1478, 0.4223]], "relaxed_in": "r²SCAN", "starting_structure": "a guess, made by putting other elements into another crystal's structure, with its cell estimated from like compounds, by learned potentials and a fit to DFT's volumes"}, "values": {"magnetic_order": "ferromagnetic", "kind_of_order_is_decided_in_this_method": false, "net_moment_μB_per_formula_unit": 1.0, "magnetisation_T": 0.044, "site_moments_μB": {"Am": 1.34, "O": -0.09}, "with_spin_orbit": {"sizes_of_spin_moments_μB": {"Am": 1.21}, "net_spin_moment_μB_per_formula_unit": 0.99}, "without_it_on_the_same_k_points": {"sizes_of_spin_moments_μB": {"Am": 1.34}, "net_spin_moment_μB_per_formula_unit": 1.0}, "list_of_orders": [{"order": "spins opposed in 1/3 of the Am–Am pairs at 6.91 Å", "energy_meV_per_magnetic_atom": -0.1}, {"order": "spins opposed in all of the Am–Am pairs at 6.91 Å", "energy_meV_per_magnetic_atom": -0.1}, {"order": "spins opposed in half of the Am–Am pairs at 6.91 Å", "energy_meV_per_magnetic_atom": 0.0}, {"order": "spins opposed in 2/3 of the Am–Am pairs at 6.91 Å", "energy_meV_per_magnetic_atom": 0.0}, {"order": "parallel spins", "energy_meV_per_magnetic_atom": 0}]}, "ground_state": {"method": "r²SCAN", "program": "dft", "energy_above_hull_meV_per_atom": 7}, "notes_on_the_results": {"notes": ["By their coarse meshes of k-points, the list's energies can be several meV off.", "The lowest orders that were compared lie within 1 meV per magnetic atom of each other, so in this method the crystal would order only below about 10 K, if at all, unless other pairs of spins couple more strongly.", "The magnetic order is undecided, since the lowest states are too close to rank with confidence. One of them has opposed spins and no net moment, and the values are for another.", "No state is clearly lower than this one, of those found from six collinear starts. The list's distances and energies, per Am, are from rougher runs with fewer k-points, on the structure relaxed from parallel spins. With the two compared states relaxed and with the full k-points, the lowest of them lies 0.1 meV per Am below this state, which is too little to count. The gap depends on the order: in r²SCAN and on the same k-points, another state, with opposed spins and no net moment, has a gap that is 0.07 eV wider. The list leaves out the state without moments, which lies at +725."]}}